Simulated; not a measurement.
{"formula": "CaGe2O5", "space_group": "C2/c", "property": "point defect", "of": {"defect": "Ge on Ca's site"}, "method": {"name": "HSE06 supercell at one k-point, with the atoms held where r²SCAN left them after a search in PBEsol, and corrected for its size", "program": "VASP 6.6.1, with our DFT code for the band gap and the permittivities, and pydefect 0.10.1 for the correction"}, "notes": ["Charges from +2 to 0 were calculated, in a supercell of 80 atoms whose images lie 9.8 Å apart. There, at one mean-value k-point, away from Γ, VASP relaxed eleven defect structures with PBEsol, and then, with r²SCAN, the best at each charge that the defect held. A relaxation stops, often at its first step in the second functional, once it is predicted to gain under 4 meV more in the first or 8 meV in the second, and that gain is counted. One that runs out of steps may have up to 50 meV left. The size correction (after Kumagai and Oba) uses a static permittivity of 10.7 to 12.2 by axis.", "Only the nearest neighbours are listed, so longer bonds may be left out.", "The remaining notes are on the crystal's structure and ground state.", "A measured crystal that otherwise matches it is reported with a distortion to a lower symmetry, which the calculated one lacks.", "The gap in r²SCAN is typically 20 to 30% too narrow, by our tests."], "caution": "Some of these results are doubtful; see the notes after them.", "values": {"host_band_gap_eV": 4.63, "stable_charges": [2, 0], "further_charges_may_be_stable": true, "transition_levels": [{"charges": "+2/0", "above_valence_band_eV": 1.75, "below_conduction_band_eV": 2.88}]}, "structure": {"cell": {"a": 6.558, "b": 8.786, "c": 6.887, "beta": 113.21}, "sites": [["Ca", "4e", 0, 0.3291, 0.25], ["Ge", "4a", 0, 0, 0], ["Ge", "4e", 0, 0.685, 0.25], ["O", "4e", 0, 0.0689, 0.25], ["O", "8f", 0.1055, 0.202, 0.6017], ["O", "8f", 0.1934, 0.44, 0.9267]], "relaxed_in": "r²SCAN", "starting_structure": "a calculated one from the Materials Project"}, "ground_state": {"method": "r²SCAN", "program": "our DFT code", "energy_above_hull_meV_per_atom": 0, "magnetic_order": "none"}, "notes_on_the_results": {"notes": ["VASP then ran HSE06 on three of the defect's structures and on the perfect cell, with the atoms held. Those are the states that were stable in r²SCAN or might become so, and the hybrid hasn't tested any other charge. The valence-band top is the perfect cell's highest level, moved by r²SCAN's step from its k-point to the true top, and the gap of 4.6 eV is HSE06's by our DFT code.", "As the Fermi level rises through the gap, the defect's charge goes from +2 to 0. (+2/0) lies 1.75 eV above the valence-band top and 2.88 eV below the conduction-band bottom. It takes more than one electron at once (negative U), and there the charge +1 lies 0.26 eV higher. No negative state was found to be stable in the gap.", "Counting from the valence-band top, the study from r²SCAN's energies, in the same gap, has (+2/0) at 1.76 eV.", "At a charge of +2, it has 6 O at 1.87 to 2.18 Å, where Ca had 7 O at 2.29 to 2.50 Å (of which 1 O is now 3.34 Å away), and lies 0.4 Å off the site, and one O atom has moved 0.8 Å towards the defect's site. At a charge of 0, it has 5 O at 1.94 to 2.37 Å, where Ca had 7 O at 2.29 to 2.50 Å (of which 2 O are now 2.88 Å away), and lies 0.3 Å off the site.", "No run was made at a negative charge, since the search stops where PBEsol shows no level of the defect's own for more electrons, so such a state isn't ruled out.", "HSE06 often makes so wide a gap too narrow, by a few tenths of an eV or, in the widest, by over 2 eV, so levels may lie further from one edge or both than is given, and one just inside the true gap may be missed.", "Another form of this crystal is 2 meV per atom lower, so this one may be unstable to a distortion that this supercell can't hold."], "on_the_method": {"known_error": "This sort of defect wasn't checked systematically, but donors' levels deeper than 0.1 eV were 0.3 eV from measured ones on average, and anion vacancies' 0.5 eV."}}, "run_times": {"this_property": ["Our DFT code, r²SCAN single point (16 atoms, 48 k-points): 11 s on 4 vCPUs (Intel Xeon).", "Our DFT code, HSE06 single point with band energies (16 atoms, 30 k-points, bands at 1 k-point): 35 s on 16 vCPUs (Intel Xeon).", "Our DFT code, r²SCAN single point with band energies (16 atoms, 135 k-points, bands at 4 k-points): 22 s on 4 vCPUs (Intel Xeon).", "Our DFT code, r²SCAN DFPT Γ-point phonons, permittivity and Born charges with their ground state (16 atoms, 48 k-points, further k-points of its own for the field's response): 35 s on 16 vCPUs (AMD EPYC).", "pydefect, finite-size charge corrections, 10 runs: 2 s each on 4 vCPUs (AMD EPYC), summing to 20 s.", "Its runs, timed or not, include those on the perfect crystal, and the semilocal search for the defect's structures."]}}